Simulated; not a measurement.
{"formula": "Pd5ZnSe", "space_group": "P4/mmm", "property": "vacancy", "of": {"defect": "Zn vacancy", "ends_as": "Pd on Zn's site beside a vacancy of Pd", "charge": 0}, "method": {"name": "r²SCAN supercell, relaxed in a fixed cell", "program": "dft", "known_error": "In 25 pure metals the vacancy's energy was 0.3 eV from the measured one on average and up to 1.1 eV off; no alloy or metallic compound was checked, and of magnetic compounds only two oxides, whose O vacancies were 0.3 and 0.9 eV too high."}, "notes": ["It is in a supercell of 56 atoms that repeats every 10.6 Å.", "In the compound the chemical potential of Zn is at most its element's, and wherever it is lower, the vacancy costs less by as much."], "values": {"formation_energy_with_its_atom_put_in_its_element_eV": 2.75, "the_same_with_no_atom_moved_eV": 2.78, "element_as": "hcp Zn (space group P6_3/mmc)", "change_of_net_moment_muB": 0.0}, "structure": {"cell": {"a": 3.955, "c": 6.997}, "sites": [["Pd", "1a", 0, 0, 0], ["Pd", "4i", 0, 0.5, 0.2708], ["Zn", "1c", 0.5, 0.5, 0], ["Se", "1b", 0, 0, 0.5]], "relaxed_in": "r²SCAN", "starting_structure": "a calculated one from the Materials Project"}, "ground_state": {"method": "r²SCAN", "program": "dft", "energy_above_hull_meV_per_atom": 0, "magnetic_order": "none"}, "notes_on_the_results": {"notes": ["Relaxing moves the nearest atoms: 12 Pd by between 2.62 Å inwards and 0.04 Å outwards. One Pd atom moves into the empty site and leaves its own, so the defect is an antisite beside a vacancy of Pd. The distances that shorten by 0.4 Å or more, to under 3.6 Å, are 1 Pd–Pd from 3.79 to 2.76 Å, 1 Pd–Pd from 3.96 to 2.78 Å, 2 Pd–Pd from 4.71 to 2.81 Å, 1 Pd–Pd from 5.48 to 2.84 Å and 2 Pd–Pd from 4.81 to 2.85 Å.", "A learned potential (PET-OMat) gave DFT its first guess, and found no other low minimum by pushing the atoms around this vacancy. The potential also relaxed nearby atoms of other elements into the empty site. Only its lowest result was a further starting structure for DFT, with one Pd moved in from 2.7 Å away. That led to the lowest form. No run began with a new bond between the anions around the site that the Pd left, which might lower the form with the moved Pd. A form with the site still empty could persist behind a barrier, which wasn't calculated. Such a search can miss a still lower form. Also relaxed: the same site from its first guess, 0.01 eV higher (its largest move is Pd's 0.04 Å)."]}, "run_times": {"this_property": ["The learned potential PET-OMat, relaxations of a supercell with a vacancy (55 atoms, 1 defect position): 42 s on 16 vCPUs (AMD EPYC).", "r²SCAN relaxation in a fixed cell (55 atoms, 16 k-points, 4 steps): 23 s on 16 vCPUs (AMD EPYC).", "r²SCAN single point, 3 runs (55 atoms): from 36 s (16 k-points, spin-polarised) to 62 s (192 k-points) on 16 vCPUs (AMD EPYC), summing to 2.2 min.", "r²SCAN single point, 3 runs: from 8 s (7 atoms, 128 k-points) to 44 s (55 atoms, 16 k-points) on 4 vCPUs, summing to 74 s.", "r²SCAN relaxation in a fixed cell, 2 runs (16 k-points, 4 steps): 5.5 min (55 atoms) and 11 min (56 atoms) on 4 vCPUs (Intel Xeon).", "r²SCAN single point, 2 runs (55 atoms, 16 k-points, spin-polarised): 9.4 to 21 min each on 4 vCPUs (Intel Xeon).", "r²SCAN single point (55 atoms, 192 k-points): 12 min on 16 vCPUs (Intel Xeon).", "Together these used 7.2 vCPU-hours.", "Its runs, timed or not, include those on the perfect crystal, but not any shared ones behind its element's energy.", "Besides those, the learned potential PET-OMat, relaxations with an atom of another element moved into the empty site: 11 min on 16 vCPUs (AMD EPYC), for 64 vacancies at once."]}}